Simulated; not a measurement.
{"material": "Cmcm TiSi₂(010) on I4/mmm Mn₂Au(001)", "family": "joints between two conductors", "design": {"substrate": "Mn2Au", "film": "TiSi2 Cmcm", "fit": 1}, "method": "One abrupt interface between two stoichiometric slabs in vacuum, at 0 K, with the film strained to the substrate. Indices are on the axes of each space group's standard setting. Each crystal was relaxed beforehand in r²SCAN+rVV10 in VASP. The learned potential PET-MAD ranked its faces and endings, and with D3 chose the arrangement, and but for magnetic metals and some other magnets set the film's thinning and inner displacements and each slab's far face, which DFT holds as they are. r²SCAN+rVV10 in our DFT code (PAW, 480 eV, dipole correction) relaxed up to 6 Å on each side of the interface, and the same atoms of each slab alone, for up to three pairs of endings. The values are those of the pair with the highest work of separation less the cost of its two cuts, which is the potential's less what the bare slabs gain in DFT.", "check_against_measurements": {"summary": "The works were compared with published values for 30 pairs. The 6 pairs of solid elements, whose values rest on estimated surface energies, were 0.27 J/m² off (root mean square), but the 24 of a metal on a carbide, nitride or boride, mostly measured as liquid drops and then raised by 28% (the median by which the solid metals' calculated surface energies exceed their liquids' measured surface tensions), were 1.3 J/m² too high on average, and their differences hardly beat predicting none (1.15 against 1.26 J/m²). The work functions of 41 faces, nearly all of elements, were 0.31 eV off, and 0.11 eV too low on average. Works between other compounds, and the distance, are unchecked. About a fifth of the library was added after this comparison: most of its magnets, ordered alloys and semimetals, every crystal of over 24 atoms, and those with Pr, Nd or a noble gas.", "properties": {"work of separation": {"bar": "missed, with an error in a change of 1.18 J/m², against a bar of 0.45 and 1.44 for predicting no change", "least_change_taken_as_resolved": "1.45 J/m²"}, "contact potential": {"bar": "missed, with an error in a change of 0.41 eV, against a bar of 0.30 and 0.82 for predicting no change", "least_change_taken_as_resolved": "0.45 eV"}}}, "warnings": ["r²SCAN often makes a magnetic metal's moments too large, as it may Mn₂Au's.", "Nothing tests how far the two crystals would react in time, or whether this interface could be grown. Other faces, endings or oxygen contents can give very different values."], "caution": "Some of these results are doubtful; see the notes after them.", "substrate": {"formula": "Mn2Au", "space_group": "I4/mmm", "lattice_lengths_A": [3.306, 3.306, 8.453], "face": "(001)", "cells_in_the_ending": 1, "outer_planes_before_relaxing": "Mn, Mn at 1.4 Å, Au at 2.8 Å", "on_the_relaxed_bare_face": "each element's outermost atom lies at a depth of 0.0 Å for Mn and 2.8 Å for Au", "space_group_note": "The group is that without the spins. The cell was relaxed in a magnetic order of lower symmetry.", "bare_work_function_eV": 3.97}, "film": {"formula": "TiSi2", "space_group": "Cmcm", "lattice_lengths_A": [3.522, 13.501, 3.563], "face": "(010)", "cells_in_the_ending": 1, "outer_planes_before_relaxing": "Si, Ti at 0.6 Å, Si₂ at 2.6 Å", "on_the_relaxed_bare_face": "each element's outermost atom lies at a depth of 0.0 Å for Si and 0.4 Å for Ti", "note": "The lattice lengths are the unstrained crystal's, and the bare levels the strained film's.", "bare_work_function_eV": 4.27}, "fit": "4 cells of TiSi₂(010) on 5 of Mn₂Au(001), with [001] along [2-10], in 54.7 Å² and 93 atoms; the film is strained by +4.9% and +3.7% in the plane and −2.0% along its normal", "values": {"work_of_separation_J_per_m2": 2.96, "shortest_distance_across_A": 2.4, "contact_potential_eV": 0.3}, "standard_errors": {"work_of_separation_J_per_m2": 0.03, "contact_potential_eV": 0.3}, "definitions": {"work_of_separation_J_per_m2": "The energy to part the interface into two relaxed slabs, with the film still strained.", "shortest_distance_across_A": "The shortest distance between an atom of the substrate and one of the film.", "contact_potential_eV": "The film's work function less the substrate's, on the bare faces that join.", "standard_errors": "Rough allowances for tied endings, a field in a slab, charge in r²SCAN's bands or a semimetal's gap on the k-mesh. They aren't statistical, and leave out the method's own error."}, "search": ["the learned potential PET-MAD, with D3's dispersion, relaxed 48 placings of 6 pairs of endings, and has a work of separation of 4.89 J/m² for this one", "Mn₂Au ends, before relaxing and in one cell of its face, in Mn, Mn at 1.4 Å, Au at 2.8 Å", "TiSi₂ ends, before relaxing and in one cell of its face, in Si, Ti at 0.6 Å, Si₂ at 2.6 Å", "the potential has no spin, and was given V in place of Mn", "in the search, magnetic Mn₂Au kept its bulk's structure throughout"], "other_endings": ["in the same DFT with TiSi₂ ending in Ti, Si at 0.6 Å, Si at 2.2 Å, Ti at 2.8 Å, which ranks 0.04 J/m² behind: contact potential −0.29 eV and work of separation 2.90 J/m², with a bare work function of 3.68 eV for TiSi₂ and Si–Mn nearest across (its joined cell's furthest atom, of Si, moved 1.18 Å)", "in the same DFT with TiSi₂ ending in Si₂, Ti at 2.0 Å, Si at 2.6 Å, which ranks 0.48 J/m² behind: contact potential +0.98 eV and work of separation 2.45 J/m², with a bare work function of 4.94 eV for TiSi₂ and Si–Mn nearest across (its joined cell's furthest atom, of Si, moved 1.68 Å; less sure, for a rearranged joined cell and a rearranged bare slab)", "another pair of endings ties with the first, in this ranking or in the potential's alone, so its values could have come first"], "bonding": "shortest distance across 2.40 Å (Si–Mn, the film's atom first); contacts within 1.17 times their covalent radii and 0.7 Å of both atoms' shortest: Si–Mn 25.6 per nm² at 2.40–2.84 Å, Ti–Mn 11.0 per nm² at 2.69–3.02 Å", "magnetism": ["bulk Mn₂Au is antiferromagnetic, with 4.0 µB on Mn, which came lowest from 8 collinear starts in VASP's r²SCAN before it was relaxed, by 216 meV for each magnetic atom; longer and non-collinear orders weren't tried, and the real crystal's may differ", "in our DFT code's spheres, which differ from VASP's, its magnetic atoms nearest the interface have 3.5 to 3.8 µB on Mn, against 4.2 µB on Mn at the bare face; inside the slab they have 3.9 to 4.0 µB on Mn", "Mn₂Au's cells are counted as magnetic ones, and its slab's moments needn't cancel", "with spins started as in the bulk, the joined cell has −2.7 µB, and its parts 1.2"], "moments_of_the_structures_atoms_bohr_magnetons": [-0.07, -4.04, 3.99, -0.0, -3.95, 3.9, -0.02, -4.01, 3.84, -0.07, -4.04, 3.99, -0.0, -3.95, 3.97, -0.0, -3.89, 3.5, -0.07, -4.04, 3.99, -0.0, -3.96, 3.95, 0.01, -3.74, 3.53, -0.07, -4.04, 3.99, -0.0, -3.94, 3.94, 0.0, -4.03, 3.52, -0.07, -4.04, 3.99, 0.0, -3.96, 3.97, -0.0, -3.63, 3.46, -0.0, -0.01, -0.0, -0.0, 0.01, -0.0, 0.0, -0.04, 0.0, 0.01, 0.03, -0.03, -0.0, -0.0, -0.0, -0.0, 0.01, -0.0, 0.0, 0.02, 0.0, 0.01, -0.09, -0.03, -0.0, -0.0, -0.0, -0.0, -0.0, -0.0, -0.0, 0.01, 0.01, 0.01, -0.11, -0.04, -0.0, -0.0, -0.0, -0.0, 0.0, -0.0, 0.0, -0.02, 0.01, 0.01, -0.13, -0.03], "structure": {"cell_A": [[3.306, 6.612, 0.0], [-6.612, 3.306, 0.0], [0.0, 0.0, 38.4]], "symbols": "Au Mn Mn Au Mn Mn Au Mn Mn Au Mn Mn Au Mn Mn Au Mn Mn Au Mn Mn Au Mn Mn Au Mn Mn Au Mn Mn Au Mn Mn Au Mn Mn Au Mn Mn Au Mn Mn Au Mn Mn Si Ti Si Si Ti Si Si Ti Si Si Ti Si Si Ti Si Si Ti Si Si Ti Si Si Ti Si Si Ti Si Si Ti Si Si Ti Si Si Ti Si Si Ti Si Si Ti Si Si Ti Si Si Ti Si", "substrate_atoms": 45, "positions_from_the_learned_potential_A": [[-1.65, 4.96, 6.88], [-3.31, 3.31, 8.3], [-1.65, 4.96, 9.68], [-3.31, 3.31, 11.1], [-1.65, 4.96, 12.53], [-0.0, 6.61, 13.9], [-1.65, 4.96, 15.33], [-3.31, 3.31, 16.76], [-1.65, 4.96, 18.13], [-1.65, 8.27, 6.88], [-3.31, 6.61, 8.3], [-1.65, 8.27, 9.68], [-3.31, 6.61, 11.1], [-1.65, 8.27, 12.53], [-3.31, 3.31, 13.9], [-1.65, 8.27, 15.33], [-3.31, 6.61, 16.76], [-1.65, 8.27, 18.13], [-4.96, 4.96, 6.88], [-6.61, 3.31, 8.3], [-4.96, 4.96, 9.68], [-6.61, 3.31, 11.1], [-4.96, 4.96, 12.53], [-3.31, 6.61, 13.9], [-4.96, 4.96, 15.33], [-6.61, 3.31, 16.76], [-4.96, 4.96, 18.13], [1.65, 4.96, 6.88], [0.0, 3.31, 8.3], [1.65, 4.96, 9.68], [0.0, 3.31, 11.1], [1.65, 4.96, 12.53], [3.31, 6.61, 13.9], [1.65, 4.96, 15.33], [0.0, 3.31, 16.76], [1.65, 4.96, 18.13], [-1.65, 1.65, 6.88], [0.0, 6.61, 8.3], [-1.65, 1.65, 9.68], [0.0, 6.61, 11.1], [-1.65, 1.65, 12.53], [-0.0, 3.31, 13.9], [-1.65, 1.65, 15.33], [0.0, 6.61, 16.76], [-1.65, 1.65, 18.13], [-5.13, 5.1, 31.52], [0.65, 4.27, 31.04], [-0.17, 2.63, 29.1], [-4.3, 6.76, 29.08], [-5.13, 5.1, 27.1], [0.65, 4.28, 26.56], [-3.48, 4.28, 25.01], [-4.31, 6.72, 24.44], [-5.13, 5.1, 22.42], [0.65, 4.24, 22.43], [-0.03, 2.6, 20.32], [-3.51, 6.53, 19.22], [-3.48, 8.4, 31.52], [-1.0, 0.97, 31.04], [1.49, 5.93, 29.1], [-5.95, 3.45, 29.08], [-3.48, 8.41, 27.1], [-1.0, 0.97, 26.56], [-1.83, 7.59, 25.01], [-5.95, 3.49, 24.49], [-3.45, 8.41, 22.57], [-0.96, 1.04, 22.49], [1.58, 5.98, 20.73], [-6.37, 3.37, 19.29], [-1.82, 3.45, 31.52], [-2.65, 5.93, 31.04], [-3.47, 4.28, 29.1], [-0.99, 5.11, 29.08], [-1.82, 3.45, 27.1], [-2.65, 5.93, 26.56], [-0.17, 2.63, 25.01], [-1.01, 5.06, 24.45], [-1.81, 3.47, 22.37], [-2.66, 5.89, 22.43], [-3.63, 4.14, 20.4], [-0.08, 6.56, 19.05], [-0.17, 6.75, 31.52], [-4.3, 2.62, 31.04], [-1.82, 7.59, 29.1], [-2.65, 1.8, 29.08], [-0.17, 6.76, 27.1], [-4.3, 2.63, 26.56], [1.48, 5.93, 25.01], [-2.63, 1.84, 24.45], [-0.16, 6.74, 22.59], [-4.32, 2.66, 22.54], [-1.78, 7.62, 20.7], [-2.63, 1.83, 20.33]], "relaxed_positions_A": [[-1.65, 4.96, 6.88], [-3.31, 3.31, 8.3], [-1.65, 4.96, 9.68], [-3.31, 3.31, 11.1], [-1.65, 4.96, 12.53], [0.01, 6.6, 13.88], [-1.7, 4.95, 15.35], [-3.28, 3.28, 16.8], [-1.96, 5.04, 18.3], [-1.65, 8.27, 6.88], [-3.31, 6.61, 8.3], [-1.65, 8.27, 9.68], [-3.31, 6.61, 11.1], [-1.65, 8.27, 12.53], [-3.3, 3.3, 13.91], [-1.64, 8.26, 15.28], [-3.34, 6.66, 16.74], [-1.6, 8.29, 18.05], [-4.96, 4.96, 6.88], [-6.61, 3.31, 8.3], [-4.96, 4.96, 9.68], [-6.61, 3.31, 11.1], [-4.96, 4.96, 12.53], [-3.3, 6.61, 13.89], [-4.96, 4.98, 15.32], [-6.52, 3.25, 16.69], [-5.01, 5.03, 18.05], [1.65, 4.96, 6.88], [0.0, 3.31, 8.3], [1.65, 4.96, 9.68], [0.0, 3.31, 11.1], [1.65, 4.96, 12.53], [3.31, 6.61, 13.89], [1.65, 4.94, 15.3], [-0.07, 3.35, 16.82], [1.64, 5.03, 18.05], [-1.65, 1.65, 6.88], [0.0, 6.61, 8.3], [-1.65, 1.65, 9.68], [0.0, 6.61, 11.1], [-1.65, 1.65, 12.53], [-0.01, 3.32, 13.91], [-1.61, 1.66, 15.33], [-0.01, 6.61, 16.57], [-1.38, 1.38, 18.12], [-5.11, 5.09, 31.54], [0.68, 4.26, 31.05], [-0.15, 2.62, 29.12], [-4.28, 6.75, 29.1], [-5.11, 5.09, 27.12], [0.68, 4.27, 26.57], [-3.46, 4.27, 25.03], [-4.29, 6.74, 24.48], [-5.12, 5.09, 22.48], [0.67, 4.25, 22.42], [-0.05, 2.47, 20.46], [-3.91, 6.66, 19.52], [-3.46, 8.39, 31.54], [-0.98, 0.96, 31.05], [1.51, 5.92, 29.12], [-5.93, 3.44, 29.1], [-3.46, 8.4, 27.12], [-0.98, 0.96, 26.57], [-1.81, 7.58, 25.03], [-5.94, 3.45, 24.53], [-3.44, 8.4, 22.54], [-0.96, 0.99, 22.51], [1.63, 5.98, 20.65], [-6.1, 3.36, 19.5], [-1.8, 3.44, 31.54], [-2.63, 5.92, 31.05], [-3.45, 4.27, 29.12], [-0.97, 5.1, 29.1], [-1.8, 3.44, 27.12], [-2.63, 5.92, 26.57], [-0.15, 2.62, 25.03], [-0.98, 5.08, 24.48], [-1.8, 3.46, 22.42], [-2.63, 5.89, 22.45], [-3.67, 4.19, 20.53], [-0.1, 6.55, 18.97], [-0.15, 6.74, 31.54], [-4.28, 2.61, 31.05], [-1.8, 7.58, 29.12], [-2.63, 1.79, 29.1], [-0.15, 6.75, 27.12], [-4.28, 2.62, 26.57], [1.5, 5.92, 25.03], [-2.62, 1.81, 24.48], [-0.15, 6.74, 22.54], [-4.34, 2.65, 22.53], [-1.79, 7.64, 20.65], [-2.63, 1.93, 20.11]], "largest_force_eV_per_A": 0.066}, "notes_on_the_results": {"warnings": ["The joined cell has rearranged, moving an atom of Si in TiSi₂ by 2.0 Å, and another search could end elsewhere.", "The crystals have begun to react or mix, and the values include that. These atoms have lost at least half of their shortest bonds to their own crystal, and are bonded to the other: 1 Si of TiSi₂ (from Ti to Mn)."]}, "run_times": ["structure search with the learned potential PET-MAD and D3 (93 atoms): 214 s on 16 vCPUs (AMD EPYC).", "r²SCAN+rVV10 relaxation of a slab in our DFT code, 7 runs (45 to 93 atoms): 19 to 1,205 s each on 16 vCPUs (AMD EPYC, Intel Xeon).", "r²SCAN+rVV10 single point of a slab in our DFT code, 7 runs (45 to 93 atoms): 16 to 372 s each on 16 vCPUs (AMD EPYC, Intel Xeon)."]}